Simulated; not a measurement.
{"formula": "Ba4Nb4O11", "space_group": "P4/mmm", "property": "band gap", "method": {"name": "HSE06, without phonons or spin–orbit coupling", "program": "dft", "known_error": "In our tests HSE06 closed several narrow gaps, of up to 0.3 eV, and an optical one of 0.75 eV. A zero can also be false where the real crystal has a lower symmetry."}, "notes": ["The calculation keeps the crystal's symmetry, so it could miss a gap that needs orbitals or charges to order, or atoms to pair."], "values": {"band_gap_eV": 0.0}, "structure": {"cell": {"a": 5.786, "c": 8.23}, "sites": [["Ba", "2e", 0, 0.5, 0.5], ["Ba", "2f", 0, 0.5, 0], ["Nb", "2g", 0, 0, 0.2488], ["Nb", "2h", 0.5, 0.5, 0.2469], ["O", "1a", 0, 0, 0], ["O", "1b", 0, 0, 0.5], ["O", "1c", 0.5, 0.5, 0], ["O", "8r", 0.2504, 0.2504, 0.2504]], "relaxed_in": "r²SCAN", "starting_structure": "a calculated one from the Open Quantum Materials Database"}, "ground_state": {"method": "r²SCAN", "program": "dft", "energy_above_hull_meV_per_atom": 83, "band_gap_eV": 0.0, "magnetic_order": "none"}, "run_times": {"this_property": ["HSE06 single point with band energies (19 atoms, 64 k-points, bands at 3 k-points): 88 s on 16 vCPUs (AMD EPYC).", "HSE06 single point (19 atoms, 64 k-points): 41 s on 16 vCPUs (AMD EPYC).", "Together these used 34 vCPU-minutes."]}}